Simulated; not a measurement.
{"material": "ZrO2, as a (001) film at -3% biaxial strain", "wanted": "its permittivity, stiffness and piezoelectric constants", "series": ["Fluorite oxides, in a cell of 32 formula units, as a (001) film at -3% strain: the host changes", "ZrO2, in a cell of 32 formula units, as a (001) film: the strain changes", "ZrO2, in a cell of 32 formula units, as a film at -3% strain: the film's plane changes"], "method": "Plane-wave PAW DFT in our DFT code, at 0 K, in a neutral periodic cell of 32 formula units, Zr32O64, with a smooth cutoff centred at 570 eV (510 in HSE06). Structures were searched with the learned potential PET-MAD, and relaxed on the forces of r²SCAN+rVV10. The film is a bulk cell with no surfaces, whose plane is held at this strain from the same composition's stress-free polar phase (positive is tensile). It can stretch and shear out of that plane. The other phases are clamped to that plane, each in the lowest of the orientations that fit it best. One that wasn't found may last in an orientation that fits less well. Values in r²SCAN, PBEsol and LDA are each relaxed again in that functional, on its own lattice. Gaps are between the last filled and the first empty level on four k-points that include Γ, after a search for lower electronic states, and HSE06's are on the r²SCAN+rVV10 structures. Optical permittivities and Born charges are by perturbation theory, on k-points that our DFT code refines. The ions' harmonic response, the stiffness and the Berry phases are by finite differences on the k-point (¼, ¼, ¼).", "definitions": "Permittivities are relative and at fixed strain, stiffnesses are at fixed field, and piezoelectric constants are the proper ones. All are those of one domain, with no part from moving walls, hopping defects or a change of phase. Axes 1, 2 and 3 are x, y and z, which lie along or near each cell's a, b and c. In the polar phase a is the long axis, and c points along the polarisation as counted from the fluorite structure. The tetragonal phase has a cell like the fluorite's, and its fourfold axis is that of its largest shift, which is usually a. d33f is along the normal of the film, with the plane across it clamped. A mean is a third of the trace. Stiffnesses are the slopes of the stress in the strained state, and C13 is that of σ3. The effective polar frequency is that at which one vibration with all the Born charges' strength would give the ions' part of the permittivity. The shifts are means along axis 3, for a field or a strain along it, and linearity is tested only there. Coordinations are Hoppe's effective ones.", "known_errors": ["Mean errors of r²SCAN+rVV10 against measurements at room temperature, with marks that were set beforehand: monoclinic and polar fluorites' static permittivity, 17% on 4 values (mark 25%); bulk yttria-stabilised zirconia's static permittivity, 21% on 4 values (mark 20%) and 44% on 1 change with doping, which misses; doped tetragonal and cubic films' static permittivity, 41% on 6 values (mark 25%), which misses; yttria-stabilised zirconia's optical permittivity, 9% on 1 value (mark 10%).", "For HfO2 and its alloys alone, the sizes were off by these amounts: static permittivity −31 to +145% (8 values).", "For ZrO2 and its alloys alone, the sizes were off by these amounts: static permittivity −11 to +27% (6 values); optical permittivity +9% (1 value).", "Laboratories differ by up to about half on these permittivities. Stiffnesses, piezoelectric constants, strained films and uncompensated vacancies weren't checked against measurements.", "Against denser k-meshes, in one or two doped cells, the semilocal permittivities, stiffnesses and e33 moved by 0.2% at most, and the shears' e by under 2%, but the one k-point splits tetragonal HfO2's two equal principal values by up to 6%.", "In 16 polar cells VASP, along our DFT code's patterns of shifts, differed on average by 2.9% in the ions' part of ε33, 3.7% in e33 and 0.6% in C33.", "In 3 doped hafnias, the standard deviation between two or three quasi-random arrangements was 0 to 2% in the monoclinic phase's mean static permittivity, 1 to 5% in the polar one's, 18 to 39% in the tetragonal one's and 7 to 43% in e33.", "In 5 doped zirconias, the standard deviation between two or three quasi-random arrangements was 0 to 1% in the monoclinic phase's mean static permittivity, 1 to 10% in the polar one's, 2 to 7% in the tetragonal one's and 3 to 32% in e33."], "doubts": ["Some of these results are doubtful; see the notes after them."], "phases": {"polar orthorhombic (Pca2₁)": {"mean_static_permittivity": {"r²SCAN+rVV10": 22.8, "r²SCAN": 23.3, "PBEsol": 24.0, "LDA": 22.7}, "static_permittivity_normal_to_the_film": {"r²SCAN+rVV10": 25.7, "r²SCAN": 26.1, "PBEsol": 26.3, "LDA": 24.9}, "static_permittivity_11_22_33": {"r²SCAN+rVV10": [19.6, 23.3, 25.7], "r²SCAN": [20.0, 23.9, 26.1], "PBEsol": [20.6, 25.0, 26.3], "LDA": [19.5, 23.8, 24.9]}, "mean_optical_permittivity": {"r²SCAN+rVV10": 5.08, "r²SCAN": 5.06, "PBEsol": 5.54, "LDA": 5.52}, "e33_C_per_m2": {"r²SCAN+rVV10": -0.6, "r²SCAN": -0.35, "PBEsol": -0.52, "LDA": -0.85}, "e31_C_per_m2": {"r²SCAN+rVV10": -0.65, "r²SCAN": -0.72, "PBEsol": -0.58, "LDA": -0.46}, "e32_C_per_m2": {"r²SCAN+rVV10": -2.18, "r²SCAN": -2.09, "PBEsol": -2.05, "LDA": -2.04}, "e15_C_per_m2": {"r²SCAN+rVV10": 0.0, "r²SCAN": -0.01, "PBEsol": 0.01, "LDA": 0.04}, "e24_C_per_m2": {"r²SCAN+rVV10": 0.9, "r²SCAN": 0.91, "PBEsol": 0.96, "LDA": 0.97}, "d33f_pm_per_V": {"r²SCAN+rVV10": -1.43, "r²SCAN": -0.84, "PBEsol": -1.28, "LDA": -1.99}, "C11_C22_C33_GPa": {"r²SCAN+rVV10": [476, 388, 418], "r²SCAN": [467, 392, 421], "PBEsol": [460, 377, 407], "LDA": [486, 393, 426]}, "C23_C13_C12_GPa": {"r²SCAN+rVV10": [160, 148, 222], "r²SCAN": [160, 144, 215], "PBEsol": [158, 148, 218], "LDA": [165, 163, 236]}, "C44_C55_C66_GPa": {"r²SCAN+rVV10": [93, 108, 157], "r²SCAN": [92, 104, 153], "PBEsol": [86, 101, 149], "LDA": [91, 109, 157]}, "gap_eV": {"r²SCAN+rVV10": 4.29, "r²SCAN": 4.3, "PBEsol": 3.74, "LDA": 3.76, "HSE06": 5.42}, "lattice_constants_A": {"r²SCAN+rVV10": [5.113, 4.909, 5.19], "r²SCAN": [5.127, 4.92, 5.202], "PBEsol": [5.099, 4.899, 5.181], "LDA": [5.057, 4.866, 5.146]}, "what_explains_them_in_r²SCAN+rVV10": {"volume_per_cation_site_A3": 32.57, "density_g_per_cm3": 6.283, "by_element": {"Zr": {"coordination": 6.8, "bond_A": 2.122, "bader_charge_e": 2.68, "mean_born_charge_e": 5.39, "shift_against_O_pm_per_MV_per_cm": 0.82, "shift_against_O_pm_per_percent_of_strain": -0.69}, "O": {"coordination": 3.4, "bond_A": 2.12, "bader_charge_e": -1.34, "mean_born_charge_e": -2.69}}, "mean_stress_in_the_plane_GPa": -15.3, "anions'_mean_polar_shift_A": 0.315, "effective_polar_frequency_per_cm": 333, "ions'_part_of_the_permittivity_33": {"linear": 20.7, "between fields of ±1 MV/cm": 20.6}, "with_the_ions_clamped": {"e33_C_per_m2": 0.71, "C33_GPa": 441}, "ions'_part_of_e33_C_per_m2": {"linear": -1.31, "between strains of ±0.5%": -1.31}}}, "tetragonal (P4₂/nmc)": {"orientation": "It has its fourfold axis along the film's normal.", "mean_static_permittivity": {"r²SCAN+rVV10": 39.1, "r²SCAN": 44.0, "PBEsol": 41.3, "LDA": 34.2}, "static_permittivity_normal_to_the_film": {"r²SCAN+rVV10": 17.8, "r²SCAN": 17.6, "PBEsol": 19.1, "LDA": 19.7}, "static_permittivity's_principal_values": {"r²SCAN+rVV10": [17.8, 44.7, 54.9], "r²SCAN": [17.6, 50.6, 63.8], "PBEsol": [19.1, 47.1, 57.8], "LDA": [19.7, 38.3, 44.7]}, "mean_optical_permittivity": {"r²SCAN+rVV10": 5.1, "r²SCAN": 5.07, "PBEsol": 5.58, "LDA": 5.59}, "gap_eV": {"r²SCAN+rVV10": 4.6, "r²SCAN": 4.61, "PBEsol": 4.0, "LDA": 3.97, "HSE06": 5.71}, "lattice_constants_A": {"r²SCAN+rVV10": [5.113, 4.909, 5.245], "r²SCAN": [5.127, 4.92, 5.269], "PBEsol": [5.099, 4.899, 5.22], "LDA": [5.057, 4.866, 5.152]}, "share_of_Hf_and_Zr_with_eight_bonds_of_those_that_vacancies_allow": {"r²SCAN+rVV10": 1.0, "r²SCAN": 1.0, "PBEsol": 1.0, "LDA": 1.0}, "what_explains_them_in_r²SCAN+rVV10": {"volume_per_cation_site_A3": 32.91, "density_g_per_cm3": 6.218, "by_element": {"Zr": {"coordination": 6.6, "bond_A": 2.139, "bader_charge_e": 2.69, "mean_born_charge_e": 5.46, "shift_against_O_pm_per_MV_per_cm": 0.47}, "O": {"coordination": 3.3, "bond_A": 2.139, "bader_charge_e": -1.35, "mean_born_charge_e": -2.73}}, "mean_stress_in_the_plane_GPa": -8.6, "anions'_mean_tetragonal_shift_along_a_b_c_A": [0.0, 0.0, 0.26], "effective_polar_frequency_per_cm": 240, "ions'_part_of_the_permittivity_33": {"linear": 13.0, "between fields of ±1 MV/cm": 13.0}}}, "monoclinic (P2₁/c)": {"orientation": "It has its long axis (when stress-free) along the film's normal and its twofold axis in the film's plane.", "mean_static_permittivity": {"r²SCAN+rVV10": 18.5, "r²SCAN": 18.8, "PBEsol": 19.3, "LDA": 18.3}, "static_permittivity_normal_to_the_film": {"r²SCAN+rVV10": 15.9, "r²SCAN": 16.0, "PBEsol": 16.3, "LDA": 15.6}, "static_permittivity's_principal_values": {"r²SCAN+rVV10": [15.7, 19.4, 20.5], "r²SCAN": [15.7, 19.8, 20.8], "PBEsol": [16.1, 20.2, 21.5], "LDA": [15.5, 19.1, 20.5]}, "mean_optical_permittivity": {"r²SCAN+rVV10": 4.93, "r²SCAN": 4.89, "PBEsol": 5.36, "LDA": 5.35}, "gap_eV": {"r²SCAN+rVV10": 4.24, "r²SCAN": 4.18, "PBEsol": 3.58, "LDA": 3.61, "HSE06": 5.33}, "lattice_constants_A": {"r²SCAN+rVV10": [5.113, 4.909, 5.405], "r²SCAN": [5.127, 4.92, 5.446], "PBEsol": [5.099, 4.899, 5.416], "LDA": [5.057, 4.866, 5.364]}, "what_explains_them_in_r²SCAN+rVV10": {"angles_deg": [82.5, 90.0, 90.0], "volume_per_cation_site_A3": 33.63, "density_g_per_cm3": 6.085, "by_element": {"Zr": {"coordination": 6.6, "bond_A": 2.115, "bader_charge_e": 2.67, "mean_born_charge_e": 5.32, "shift_against_O_pm_per_MV_per_cm": 0.44}, "O": {"coordination": 3.4, "bond_A": 2.114, "bader_charge_e": -1.34, "mean_born_charge_e": -2.66}}, "mean_stress_in_the_plane_GPa": -14.3, "effective_polar_frequency_per_cm": 376, "ions'_part_of_the_permittivity_33": {"linear": 11.2, "between fields of ±1 MV/cm": 11.2}}}}, "changes": {"from": "ZrO2, as a (001) film at 0% biaxial strain", "the polar phase's static permittivity normal to the film": {"r²SCAN+rVV10": -1.0, "r²SCAN": -1.5, "PBEsol": -1.1, "LDA": -0.6, "methods_agree_on_the_sign": "yes"}, "the polar phase's e33, in C/m²": {"r²SCAN+rVV10": 1.06, "r²SCAN": 1.14, "PBEsol": 1.05, "LDA": 0.93, "methods_agree_on_the_sign": "yes"}, "the polar phase's d33 with its plane clamped, in pm/V": {"r²SCAN+rVV10": 2.99, "r²SCAN": 3.07, "PBEsol": 3.02, "LDA": 2.78, "methods_agree_on_the_sign": "yes"}, "the monoclinic phase's static permittivity normal to the film, with its long axis (when stress-free) along the film's normal and its twofold axis in the film's plane": {"r²SCAN+rVV10": -0.5, "r²SCAN": -0.8, "PBEsol": -0.7, "LDA": -0.4, "methods_agree_on_the_sign": "yes"}}, "r²SCAN+rVV10_structure_of_the_polar_phase": {"cell_A": [[10.225, 0.0, 0.0], [0.0, 9.818, 0.0], [-0.001, -0.002, 10.38]], "fractional_positions": {"Zr": "0.9838 0.9899 0.0000; 0.9838 0.9899 0.5000; 0.0162 0.7601 0.7500; 0.0162 0.7601 0.2500; 0.9838 0.4899 0.0000; 0.9838 0.4899 0.5000; 0.0162 0.2601 0.7500; 0.0162 0.2601 0.2500; 0.7662 0.9900 0.7500; 0.7662 0.9900 0.2500; 0.7338 0.7600 0.0000; 0.7338 0.7600 0.5000; 0.7662 0.4900 0.7500; 0.7662 0.4900 0.2500; 0.7338 0.2600 0.0000; 0.7338 0.2600 0.5000; 0.4838 0.9899 0.0000; 0.4838 0.9899 0.5000; 0.5162 0.7601 0.7500; 0.5162 0.7601 0.2500; 0.4838 0.4899 0.0000; 0.4838 0.4899 0.5000; 0.5162 0.2601 0.7500; 0.5162 0.2601 0.2500; 0.2662 0.9900 0.7500; 0.2662 0.9900 0.2500; 0.2338 0.7600 0.0000; 0.2338 0.7600 0.5000; 0.2662 0.4900 0.7500; 0.2662 0.4900 0.2500; 0.2338 0.2600 0.0000; 0.2338 0.2600 0.5000", "O": "0.8701 0.8518 0.8748; 0.8799 0.8518 0.6248; 0.8701 0.8518 0.3748; 0.8799 0.8518 0.1248; 0.9371 0.5858 0.8145; 0.8130 0.5858 0.5645; 0.9371 0.5858 0.3145; 0.8130 0.5858 0.0645; 0.8701 0.3518 0.8748; 0.8799 0.3518 0.6248; 0.8701 0.3518 0.3748; 0.8799 0.3518 0.1248; 0.9371 0.0858 0.8145; 0.8130 0.0858 0.5645; 0.9371 0.0858 0.3145; 0.8130 0.0858 0.0645; 0.6202 0.8982 0.8749; 0.6299 0.8982 0.6249; 0.6202 0.8982 0.3749; 0.6299 0.8982 0.1249; 0.6870 0.6642 0.8143; 0.5630 0.6642 0.5645; 0.6870 0.6642 0.3143; 0.5630 0.6642 0.0645; 0.6202 0.3982 0.8749; 0.6299 0.3982 0.6249; 0.6202 0.3982 0.3749; 0.6299 0.3982 0.1249; 0.6870 0.1642 0.8143; 0.5630 0.1642 0.5645; 0.6870 0.1642 0.3143; 0.5630 0.1642 0.0645; 0.3701 0.8518 0.8748; 0.3799 0.8518 0.6248; 0.3701 0.8518 0.3748; 0.3799 0.8518 0.1248; 0.4371 0.5858 0.8145; 0.3130 0.5858 0.5645; 0.4371 0.5858 0.3145; 0.3130 0.5858 0.0645; 0.3701 0.3518 0.8748; 0.3799 0.3518 0.6248; 0.3701 0.3518 0.3748; 0.3799 0.3518 0.1248; 0.4371 0.0858 0.8145; 0.3130 0.0858 0.5645; 0.4371 0.0858 0.3145; 0.3130 0.0858 0.0645; 0.1202 0.8982 0.8749; 0.1299 0.8982 0.6249; 0.1202 0.8982 0.3749; 0.1299 0.8982 0.1249; 0.1870 0.6642 0.8143; 0.0630 0.6642 0.5645; 0.1870 0.6642 0.3143; 0.0630 0.6642 0.0645; 0.1202 0.3982 0.8749; 0.1299 0.3982 0.6249; 0.1202 0.3982 0.3749; 0.1299 0.3982 0.1249; 0.1870 0.1642 0.8143; 0.0630 0.1642 0.5645; 0.1870 0.1642 0.3143; 0.0630 0.1642 0.0645"}}, "notes_on_the_results": {"doubts": ["The methods disagree widely on the polar phase's e33, in C/m²: from -0.85 to -0.35."]}, "run_times": ["one phase's search with PET-MAD, and its r²SCAN+rVV10 relaxations in our DFT code, 3 runs (96 atoms): 53 to 91 s each on 4 vCPUs (AMD EPYC).", "one phase's r²SCAN+rVV10 relaxations in our DFT code as a clamped film, with starts and steps from PET-MAD, 3 runs (96 atoms): 65 to 193 s each on 4 vCPUs (AMD EPYC).", "r²SCAN+rVV10 relaxations and responses to fields and strains, for 3 phases, in our DFT code (96 atoms): 3,549 s on 8 vCPUs (AMD EPYC).", "the phases relaxed again in r²SCAN, in our DFT code, with steps from PET-MAD (96 atoms): 220 s on 4 vCPUs (AMD EPYC).", "r²SCAN relaxations and responses to fields and strains, for 3 phases, in our DFT code (96 atoms): 3,265 s on 8 vCPUs (AMD EPYC).", "the phases relaxed again in PBEsol, in our DFT code, with steps from PET-MAD (96 atoms): 158 s on 4 vCPUs (AMD EPYC).", "PBEsol relaxations and responses to fields and strains, for 3 phases, in our DFT code (96 atoms): 1,850 s on 8 vCPUs (AMD EPYC).", "the phases relaxed again in LDA, in our DFT code, with steps from PET-MAD (96 atoms): 230 s on 4 vCPUs (AMD EPYC).", "LDA relaxations and responses to fields and strains, for 3 phases, in our DFT code (96 atoms): 2,532 s on 8 vCPUs (AMD EPYC).", "HSE06 single points in our DFT code, with a search for lower electronic states (96 atoms): 24 s on one H100."]}